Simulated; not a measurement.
{"subject": "ZnO with La on 6.25% of the Zn sites (2.6×10²¹ cm⁻³)", "series": ["Dopants on 6.25% of the Zn sites of ZnO (2.6×10²¹ cm⁻³)", "La on Zn in ZnO"], "host": {"name": "ZnO", "space_group": "P6_3mc", "conventional_vectors_ang": {"a": [3.235, 0.0, 0.0], "b": [-1.618, 2.802, 0.0], "c": [0.0, 0.0, 5.212]}, "about": "Its lattice was relaxed beforehand in our DFT code, with r²SCAN.", "conduction_edge_at": "Γ", "valence_edge_at": "Γ"}, "cell": {"about": "One neutral dopant in a periodic cell with the undoped lattice, so the dopants form an ordered array, all of them substitutional, with no pairs, clusters or compensating defects. It doesn't show whether so much can be dissolved, or how much of it would be active in a real sample. In particular, one neutral dopant can't form a negative DX centre by taking another's electron.", "formula": "Zn15O16La", "nearest_dopants_apart_ang": 6.5, "vectors_ang": [[6.471, 0.0, 0.0], [3.235, 5.604, 0.0], [0.0, 0.0, 10.423]]}, "structure": {"method": "r²SCAN in VASP 6.6.1 (our patched build), on a k-mesh of 4×4×4, shifted off Γ, with our own optimiser. PBEsol first relaxed 6 starts with no symmetry in a cell of 72 atoms: the dopant on its site, with its neighbours moved out or in, with a bond broken in either of two ways, and shaken. r²SCAN then relaxed the lowest few there, each with the symmetry that it nearly had, and the best once more with no symmetry and a bond stretched. The lowest, and up to three others that might be lower at this concentration, were then relaxed in this cell. A form with less symmetry is taken only if it's lower by about 0.03 eV. In r²SCAN, a dopant whose valence differs from the replaced atom's began with a moment, and unless one is given lost it, or was lower without it. A hybrid's own relaxation, which wasn't run, might trap a carrier that this leaves free.", "site": "Zn site, beside 4 O", "point_group": "3m", "keeps_the_site's_symmetry": true, "dopant's_move_ang": 0.05, "bonds_ang": ["O 2.215", "O 2.215", "O 2.215", "O 2.275"], "the_replaced_atom's_bonds_ang": ["O 1.971", "O 1.971", "O 1.971", "O 1.978"], "atoms_near_the_dopant_ang": ["La 0.000 0.000 0.000", "O -1.780 -1.027 -0.828", "O 0.000 2.055 -0.828", "O 1.779 -1.027 -0.828", "O 0.000 0.000 2.275", "O 0.000 0.000 -3.214"]}, "lattice_strain": {"method": "r²SCAN in VASP 6.6.1 (our patched build): the doped cell's stress, less the undoped cell's and corrected for the plane waves' cutoff and the forces left on its atoms, over the host's stiffness. This is the strain that would free the cell, to first order, averaged over the dopant's orientations. It includes the free carriers' own effect. The bands below are at the undoped lattice, and the gap's further change is the undoped host's under this strain, in r²SCAN.", "known_error": "Against measured lattices, for 17 dopants in Si, Ge, diamond, GaAs, GaSb and two oxides, the median error in the strain over the dopants' density was 0.25 Å³, or 9%, with every sign right, which passed our check. In those oxides, Nb's in SrTiO₃ was 1% too large, and Sn's in In₂O₃ 37% too small. It has no layered host.", "mean_linear_strain_percent": 1.616, "by_axis_percent": {"across c": 1.73, "along c": 1.386}, "linear_strain_over_the_dopants'_density_ang3": 6.11, "gap's_further_change_eV": -0.068}, "bands": {"method": "Each method is a self-consistent run in VASP 6.6.1 (our patched build) on the structure above, with a Gaussian smearing of 0.08 eV and no spin–orbit coupling. Our own script unfolds its orbitals by projecting them on the host's Bloch states. A doped cell's band edge is where most of the weight of the host's edge state has gone, so the dopant's own states may lie in the gap beyond it. Where the dopant splits degenerate states, an edge or valley is the mean of those that fold onto one k-point of the cell. Changes are from the same cell with no dopant, and an edge's own shift is against the mean potential at the cores of the host's atoms beyond the dopant's neighbours. A share on an atom is that of the weight within all the atoms' spheres. Carriers count as free where over half of their orbital (or 35%, if that gives a whole number of them) lies on the host's few states nearest the edge, or nearly all on its nearest dozen, and the edge itself holds some. Two filled orbitals that share one such state evenly count as one. The plane waves reach 430 eV, with the PAW files La_GW, O_GW and Zn_GW. The undoped host's Fermi surface for that many carriers comes from fine k-meshes of its primitive cell, in the same method, at 0 K, and gives the rigid bands' values. The unfolded band's shift and slope at one pair of k-points then give the values with the dopant, and those with the same carriers in a uniform background in its place. Those points lie away from the array's Bragg planes, on HSE06's surface for the nearest of 0.5, 1, 2 or 3 carriers in the cell. An ordered array also slows an orbital just by mixing in the host's states that it folds nearby, as a random alloy wouldn't. So the slope is divided by that which the same mixture of up to 14 of the nearest would have in the rigid bands. The Fermi level and the edges keep the array's repulsion between those states, except among nearly level ones, whose mean is taken. The optical mass is ne²/ε₀ωp², with ωp unscreened, so a measured plasma edge lies lower by about √ε∞. It has no enhancement by phonons. None of these functionals has the carriers' dynamical screening, which narrows a real doped crystal's gap, and only the hybrid has part of their exchange. The absorption edge is the lowest vertical transition that the carriers don't block, whether or not it's allowed, with no excitons or band tails. The band that holds no carriers is taken to shift as its edge does. The array folds host states near the conduction edge onto each other, and the dopant's self-consistent potential mixes them. The scattering potential is the root-mean-square matrix element between those that first become nearly level, about 1.05 eV from the edge and 0.60 Å⁻¹ apart, times the cell's volume. Where a second band is nearly level at the same wavevector, the mean includes the element with it too, which may be zero by symmetry. In the Born approximation the rate of scattering between them goes as its square. It isn't a mobility, and says nothing of scattering between other states. It's left out where the dopant mixes them strongly with further levels.", "known_error": "The masses missed our check against measured plasma energies: for 10 pairs of host and dopant, HSE06's median error was 32%, and the meta-GGAs' 19 to 34%. In HSE06, Mo in In₂O₃ got no mass, and counts as a miss. P in Ge was within 1%, Sn in In₂O₃ about 10% too light, C in GaAs 45% too heavy, and Nb in SrTiO₃ 65% too light. Two labs' masses for Al in ZnO themselves differ by a factor of 1.8. The rise of the absorption edge, or of the Fermi level over the valence edge, missed our check: for 10 donors in oxides and GaN, HSE06's was always above the measured one, by a median of 0.24 eV, or 82%, and the meta-GGAs' by 0.23 to 0.29 eV. It had the right order in 39 of the 41 pairs of one lab's samples that differ by over 0.05 eV. The gap's narrowing by carriers missed our check: for Si in β-Ga₂O₃ and Zn in GaAs, HSE06 gave only about 12% of that inferred from measurements, and the meta-GGAs about 5%. In our tests on F in ZnO and Al in Si, a cutoff of 620 eV with finer grids moved the meta-GGAs' change of gap, Fermi level and mass by at most 1%. For Al in 54 atoms of Si, a finer k-mesh moved HSE06's by 3%, 1% and under 1%. The array's shape matters. For 147 dopants in two shapes of cell, scaled to one concentration, r²SCAN's change of gap differed by a median of 0.012 eV (28% of it), and for one in ten by over 0.04 eV, or more than its own size. Between two shapes of cell, for 120 donors and acceptors in r²SCAN, the dopant's effect on the Fermi level differed by a median of 0.006 eV (2% of its depth), and for one in ten by over 0.04 eV (9%). Its effect on the mass differed by under 4% of the mass for nine in ten.", "HSE06, a screened hybrid": {"k_mesh": "3×3×3, through Γ", "spin": "It was run without spin.", "outcome": "Each dopant gives 1 free electron to the host's conduction band, or 2.6×10²¹ cm⁻³.", "undoped_gap_eV": 2.514, "gap_change_eV": -0.21, "conduction_edge": {"shift_eV": -0.194, "weight_kept_percent": 87, "on_the_dopant_percent": 2.9}, "valence_edge": {"shift_eV": 0.016, "weight_kept_percent": 76, "on_the_dopant_percent": 0.1, "split_between": [{"shift_eV": -0.601, "weight_percent": 7}, {"shift_eV": 0.016, "weight_percent": 75}]}, "free_electrons": {"with_the_dopant": {"fermi_level_above_the_conduction_edge_eV": 1.774, "fermi_level_above_the_valence_edge_eV": 4.078, "absorption_edge's_rise_eV": 1.799, "optical_mass_in_electron_masses": 0.532, "unscreened_plasma_energy_eV": 2.62}, "undoped_in_a_uniform_background": {"gap_change_eV": -0.273, "fermi_level_above_the_conduction_edge_eV": 1.854, "absorption_edge's_rise_eV": 1.816, "optical_mass_in_electron_masses": 0.53, "unscreened_plasma_energy_eV": 2.62}, "undoped_with_rigid_bands": {"fermi_level_above_the_conduction_edge_eV": 1.76, "absorption_edge's_rise_eV": 1.995, "optical_mass_in_electron_masses": 0.55, "optical_mass_by_axis": {"across c": 0.557, "along c": 0.537}, "unscreened_plasma_energy_eV": 2.57, "states_at_the_fermi_level_per_eV_cm3": 3.1e+21}}, "band_at_the_fermi_surface": {"slope_over_the_undoped_band's": 1.03, "with_only_the_seven_nearest_put_down_to_the_array": 1.02, "with_the_array's_own_slowing": 0.99, "weight_kept_percent": 86, "on_the_dopant_percent": 4.0, "mostly_in_its_shell": "f", "on_the_replaced_atom_when_undoped_percent": 2.7}, "scattering_potential_for_electrons_eV_ang3": 75.0, "notes": ["The dopant's effect on the Fermi level's depth is uncertain. Against the uniform background it's -0.08 eV by the sampled k-points, but -0.11 eV by the two cells' own k-meshes, of a depth of 1.77 eV."]}, "r²SCAN, a meta-GGA": {"k_mesh": "6×6×6, shifted off Γ", "spin": "It was run without spin.", "outcome": "Each dopant gives 1 free electron to the host's conduction band, or 2.6×10²¹ cm⁻³.", "undoped_gap_eV": 1.232, "gap_change_eV": 0.022, "conduction_edge": {"shift_eV": 0.065, "weight_kept_percent": 86, "on_the_dopant_percent": 3.0}, "valence_edge": {"shift_eV": 0.043, "weight_kept_percent": 74, "on_the_dopant_percent": 0.1, "split_between": [{"shift_eV": -0.573, "weight_percent": 9}, {"shift_eV": 0.043, "weight_percent": 74}]}, "free_electrons": {"with_the_dopant": {"fermi_level_above_the_conduction_edge_eV": 1.687, "fermi_level_above_the_valence_edge_eV": 2.942, "absorption_edge's_rise_eV": 1.934, "optical_mass_in_electron_masses": 0.588, "unscreened_plasma_energy_eV": 2.49}, "undoped_in_a_uniform_background": {"gap_change_eV": -0.057, "fermi_level_above_the_conduction_edge_eV": 1.785, "absorption_edge's_rise_eV": 1.954, "optical_mass_in_electron_masses": 0.583, "unscreened_plasma_energy_eV": 2.5}, "undoped_with_rigid_bands": {"fermi_level_above_the_conduction_edge_eV": 1.769, "absorption_edge's_rise_eV": 1.994, "optical_mass_in_electron_masses": 0.584, "optical_mass_by_axis": {"across c": 0.592, "along c": 0.57}, "unscreened_plasma_energy_eV": 2.5, "states_at_the_fermi_level_per_eV_cm3": 3.3e+21}, "rigid_bands'_change_with_spin_orbit_coupling": {"fermi_level's_depth_eV": 0.0, "optical_mass_percent": 0}}, "band_at_the_fermi_surface": {"slope_over_the_undoped_band's": 0.99, "with_only_the_seven_nearest_put_down_to_the_array": 0.98, "with_the_array's_own_slowing": 0.95, "weight_kept_percent": 85, "on_the_dopant_percent": 4.8, "mostly_in_its_shell": "f", "on_the_replaced_atom_when_undoped_percent": 2.6}, "scattering_potential_for_electrons_eV_ang3": 53.0, "notes": ["The dopant's effect on the Fermi level's depth is uncertain, as another method's note shows."]}, "TASK, a meta-GGA made for band gaps": {"k_mesh": "6×6×6, shifted off Γ", "spin": "It was run without spin.", "outcome": "Each dopant gives 1 free electron to the host's conduction band, or 2.6×10²¹ cm⁻³.", "undoped_gap_eV": 2.068, "gap_change_eV": -0.084, "conduction_edge": {"shift_eV": -0.03, "weight_kept_percent": 87, "on_the_dopant_percent": 3.5}, "valence_edge": {"shift_eV": 0.055, "weight_kept_percent": 74, "on_the_dopant_percent": 0.1, "split_between": [{"shift_eV": -0.587, "weight_percent": 9}, {"shift_eV": 0.055, "weight_percent": 73}]}, "free_electrons": {"with_the_dopant": {"fermi_level_above_the_conduction_edge_eV": 1.648, "fermi_level_above_the_valence_edge_eV": 3.632, "absorption_edge's_rise_eV": 1.795, "optical_mass_in_electron_masses": 0.563, "unscreened_plasma_energy_eV": 2.55}, "undoped_in_a_uniform_background": {"gap_change_eV": -0.145, "fermi_level_above_the_conduction_edge_eV": 1.741, "absorption_edge's_rise_eV": 1.827, "optical_mass_in_electron_masses": 0.556, "unscreened_plasma_energy_eV": 2.56}, "undoped_with_rigid_bands": {"fermi_level_above_the_conduction_edge_eV": 1.711, "absorption_edge's_rise_eV": 1.943, "optical_mass_in_electron_masses": 0.559, "optical_mass_by_axis": {"across c": 0.567, "along c": 0.545}, "unscreened_plasma_energy_eV": 2.55, "states_at_the_fermi_level_per_eV_cm3": 3.2e+21}}, "band_at_the_fermi_surface": {"slope_over_the_undoped_band's": 0.99, "with_only_the_seven_nearest_put_down_to_the_array": 0.98, "with_the_array's_own_slowing": 0.95, "weight_kept_percent": 85, "on_the_dopant_percent": 5.7, "mostly_in_its_shell": "f", "on_the_replaced_atom_when_undoped_percent": 2.7}, "scattering_potential_for_electrons_eV_ang3": 66.0, "notes": ["The dopant's effect on the Fermi level's depth is uncertain, as another method's note shows."]}, "LAK, a meta-GGA made for gaps and bonding": {"k_mesh": "6×6×6, shifted off Γ", "spin": "It was run without spin.", "outcome": "Each dopant gives 1 free electron to the host's conduction band, or 2.6×10²¹ cm⁻³.", "undoped_gap_eV": 1.464, "gap_change_eV": 0.044, "conduction_edge": {"shift_eV": 0.09, "weight_kept_percent": 86, "on_the_dopant_percent": 3.0}, "valence_edge": {"shift_eV": 0.046, "weight_kept_percent": 74, "on_the_dopant_percent": 0.1, "split_between": [{"shift_eV": -0.577, "weight_percent": 9}, {"shift_eV": 0.046, "weight_percent": 73}]}, "free_electrons": {"with_the_dopant": {"fermi_level_above_the_conduction_edge_eV": 1.651, "fermi_level_above_the_valence_edge_eV": 3.159, "absorption_edge's_rise_eV": 1.919, "optical_mass_in_electron_masses": 0.585, "unscreened_plasma_energy_eV": 2.5}, "undoped_in_a_uniform_background": {"gap_change_eV": -0.026, "fermi_level_above_the_conduction_edge_eV": 1.746, "absorption_edge's_rise_eV": 1.945, "optical_mass_in_electron_masses": 0.578, "unscreened_plasma_energy_eV": 2.51}, "undoped_with_rigid_bands": {"fermi_level_above_the_conduction_edge_eV": 1.737, "absorption_edge's_rise_eV": 1.962, "optical_mass_in_electron_masses": 0.579, "optical_mass_by_axis": {"across c": 0.585, "along c": 0.567}, "unscreened_plasma_energy_eV": 2.51, "states_at_the_fermi_level_per_eV_cm3": 3.3e+21}}, "band_at_the_fermi_surface": {"slope_over_the_undoped_band's": 0.99, "with_only_the_seven_nearest_put_down_to_the_array": 0.98, "with_the_array's_own_slowing": 0.95, "weight_kept_percent": 85, "on_the_dopant_percent": 5.1, "mostly_in_its_shell": "f", "on_the_replaced_atom_when_undoped_percent": 2.7}, "scattering_potential_for_electrons_eV_ang3": 55.0, "notes": ["The dopant's effect on the Fermi level's depth is uncertain, as another method's note shows."]}, "agreement": "The methods agree on the number of free carriers. At the undoped lattice the gap narrows in HSE06 and TASK, and widens in r²SCAN and LAK. Against the rigid bands', the optical mass changes by no more than 8% in HSE06, r²SCAN, TASK and LAK."}, "run_times": ["PBEsol relaxation of a doped cell in VASP, 6 runs (72 atoms): 468 to 1,446 s each on 8 vCPUs (AMD EPYC).", "r²SCAN relaxation of a doped cell in VASP, 2 runs (72 atoms): 1,704 to 6,524 s each on 32 vCPUs (AMD EPYC, Intel Xeon).", "r²SCAN relaxation of a doped cell in VASP (32 atoms): 936 s on 16 vCPUs (AMD EPYC).", "r²SCAN bands of the doped cell in VASP (32 atoms): 378 s on 16 vCPUs (AMD EPYC).", "r²SCAN stress of the doped cell in VASP (32 atoms): 547 s on 16 vCPUs (AMD EPYC).", "r²SCAN stress of the undoped cell in VASP (32 atoms): 1,227 s on 16 vCPUs (AMD EPYC).", "r²SCAN bands of the undoped cell in VASP (32 atoms): 494 s on 16 vCPUs (AMD EPYC).", "r²SCAN bands of the undoped cell with carriers in a uniform background in VASP (32 atoms): 445 s on 16 vCPUs (AMD EPYC).", "TASK bands of the doped cell in VASP (32 atoms): 724 s on 16 vCPUs (AMD EPYC).", "TASK bands of the undoped cell in VASP (32 atoms): 482 s on 16 vCPUs (AMD EPYC).", "TASK bands of the undoped cell with carriers in a uniform background in VASP (32 atoms): 405 s on 16 vCPUs (Intel Xeon).", "LAK bands of the doped cell in VASP (32 atoms): 1,027 s on 16 vCPUs (Intel Xeon).", "LAK bands of the undoped cell in VASP (32 atoms): 256 s on 16 vCPUs (AMD EPYC).", "LAK bands of the undoped cell with carriers in a uniform background in VASP (32 atoms): 278 s on 16 vCPUs (AMD EPYC).", "HSE06 bands of the doped cell in VASP (32 atoms): 4,239 s on 32 vCPUs (AMD EPYC).", "HSE06 bands of the undoped cell in VASP (32 atoms): 2,194 s on 32 vCPUs (Intel Xeon).", "HSE06 bands of the undoped cell with carriers in a uniform background in VASP (32 atoms): 1,983 s on 32 vCPUs (AMD EPYC)."]}